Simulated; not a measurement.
{"formula": "ZnPd2PtO6", "space_group": "Cmmm", "property": "relaxed structure and formation energy", "method": {"name": "r²SCAN", "program": "dft", "known_error": "On oxides and halides in our tests, it missed measured formation enthalpies by 0.07 eV per atom and volumes by 1% on average. Its competing phases and elements may have used any of our builds. Put on one zero, their energies agreed within 0.13 meV per atom in nine of ten, but about one magnetic run in fifty ended in another state."}, "notes": ["A learned potential took the relaxation's first steps, and DFT finished it. No distortion of lower symmetry was looked for, except any that an order of spins or orbitals brings, so the crystal may be unstable against one.", "The values with spin–orbit coupling rest on a further run, with no atom moved. All the others leave it out.", "The hull is built from a list of measured and predicted phases of these elements, in the same method. Most of those were relaxed by a learned potential and then loosely by DFT, which in a few left the potential's cell as it was.", "In our tests the cohesive energies of 22 transition metals missed by 0.4 eV per atom on average, and a compound carries its elements' errors in proportion.", "A label such as O1 counts that element's sites, in the structure's order.", "The formation energy is relative to hcp Zn, fcc Pd (ferromagnetic in r²SCAN, unlike the real metal; the moments lower that metal by about 10 meV per Pd atom), fcc Pt and O₂ molecules.", "Our list of phases has no other structure of this formula, so none was compared."], "caution": "Some of these results are doubtful; see the notes after them.", "structure": {"cell": {"a": 7.127, "b": 9.913, "c": 3.132}, "sites": [["Zn", "2a", 0, 0, 0], ["Pd", "4f", 0.25, 0.25, 0.5], ["Pt", "2b", 0.5, 0, 0], ["O", "4j", 0, 0.1492, 0.5], ["O", "8p", 0.2079, 0.3733, 0]], "relaxed_in": "r²SCAN", "before_relaxation": {"source": "a calculated one from the Open Quantum Materials Database", "space_group": "Cmmm", "cell": {"a": 7.155, "b": 9.97, "c": 3.156}, "sites": [["Zn", "2a", 0, 0, 0], ["Pd", "4f", 0.25, 0.25, 0.5], ["Pt", "2b", 0.5, 0, 0], ["O", "4j", 0, 0.1486, 0.5], ["O", "8p", 0.209, 0.3742, 0]]}}, "values": {"formation_energy_eV_per_atom": -0.78, "energy_above_hull_meV_per_atom": 37, "cohesive_energy_eV_per_atom": 4.02, "band_gap_eV": 0.0, "states_at_fermi_level_per_eV_per_atom": 0.07, "unenhanced_sommerfeld_coefficient_mJ_per_K2_per_mol_of_atoms": 0.16, "density_g_per_cm3": 8.54, "volume_Å3_per_atom": 11.07, "magnetic_order": "none", "formation_energy_with_spin_orbit_eV_per_atom": -0.783, "band_gap_with_spin_orbit_eV": 0.0, "states_at_fermi_level_with_spin_orbit_per_eV_per_atom": 0.07, "dimensions_of_bonding": 3, "is_polar": false, "nearest_neighbours_Å": {"Pt–O": 1.94, "Pd–O": 2.01, "Zn–O": 2.15}, "neighbours": {"Zn": "8 O (4 at 2.15 and 4 at 2.43 Å) [distorted ZnO₈ cube]", "Pd": "6 O (4 at 2.01 and 2 at 2.04 Å) [PdO₆ octahedron, angles 78 to 102°]", "Pt": "4 O at 1.94 Å [PtO₄ square, angles 81 to 99°]", "O1": "2 Pd at 2.04 Å and 2 Zn at 2.15 Å", "O2": "1 Pt at 1.94 Å, 2 Pd at 2.01 Å and 1 Zn at 2.43 Å"}, "shortest_distances_of_other_pairs_Å": {"Zn–Zn": 3.13, "Pd–Pd": 3.13, "Pt–Pt": 3.13, "Zn–Pd": 3.43, "Pd–Pt": 3.43, "Zn–Pt": 3.56}, "lowest_mixture_of_other_formulas": [{"formula": "ZnPd3O6", "space_group": "Cmmm", "share_of_atoms": 0.5, "formation_energy_eV_per_atom": -0.772, "structure_is_by_analogy": true}, {"formula": "ZnPdPt2O6", "space_group": "Cmmm", "share_of_atoms": 0.5, "formation_energy_eV_per_atom": -0.864, "structure_is_from": "OQMD"}], "energy_above_that_mixture_meV_per_atom": 37}, "notes_on_the_results": {"notes": ["The states at the Fermi level are averaged over about 0.1 eV. Its bands overlap so little that this average may be what gives it most of them, so they and the Sommerfeld coefficient are only rough.", "Through its 8 O, Zn shares edges with 2 Zn, 8 Pd and 2 Pt. Through its 6 O, Pd shares edges with 4 Zn and 2 Pd, and corners with 2 Pd (Pd–O–Pd 121°) and 4 Pt. Through its 4 O, Pt shares edges with 2 Zn, and corners with 8 Pd.", "No lower state came from starting with parallel or opposed spins.", "It has no gap, as the valence and conduction bands overlap, by at least 0.04 eV.", "With spin–orbit coupling any gap is at most 0.02 eV.", "Its bands, in r²SCAN, touch or overlap only slightly, and that functional can close a real gap."]}, "run_times": {"relaxation_and_ground_state": ["The learned potential PET-MAD, first guess at the structure, which DFT may not use (10 atoms): 10 s on 4 vCPUs (AMD EPYC).", "r²SCAN single point, 9 runs: from 8 s (10 atoms, 168 k-points, light settings) to 27 s (20 atoms, 84 k-points, spin-polarised, light settings) on 4 vCPUs (AMD EPYC), summing to 2.1 min.", "r²SCAN single point, 2 runs (20 atoms, 96 k-points, spin-polarised, light settings): 9 s each on 16 vCPUs (AMD EPYC).", "r²SCAN relaxation (10 atoms, 360 k-points, 6 steps): 8 s on 16 vCPUs (AMD EPYC).", "r²SCAN single point with band energies, 2 runs (10 atoms, 432 k-points): 11 s (bands at 322 k-points) and 16 s (bands at 1,112 k-points) on 16 vCPUs (AMD EPYC).", "r²SCAN single point with band energies (10 atoms, 432 k-points, bands at 27 k-points): 15 s on 4 vCPUs (AMD EPYC).", "r²SCAN single point with density of states (10 atoms, 189 k-points, 1,512-point k-mesh for the density of states): 8 s on 16 vCPUs (AMD EPYC).", "r²SCAN+SOC single point with density of states (10 atoms, 189 k-points, 1,512-point k-mesh for the density of states): 74 s on 16 vCPUs (AMD EPYC).", "r²SCAN+SOC single point with band energies (10 atoms, 189 k-points, bands at 13 k-points): 9 s on 16 vCPUs (AMD EPYC).", "Together these used 48 vCPU-minutes."]}}